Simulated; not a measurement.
{"formula": "Rh4PtB2", "space_group": "Ima2", "property": "orbital make-up of the electronic states", "method": {"name": "r²SCAN, with Löwdin's projections of the states", "program": "our DFT code", "known_error": "In our tests on 61 crystals, our DFT code and VASP agreed within 0.05 eV on a centre and 1 point on a share nine times in ten, but another choice of orbitals often changes a share by 10 to 60% of itself, and typically moves a centre by 0.1 eV, or by 0.3 for an early metal's d and 0.7 for a metal's p."}, "notes": ["Our DFT code projects the states on free atoms' orbitals, made orthogonal by Löwdin's method, and our own script averages over energy, so counts and shares are approximate.", "A shell's centre is the mean energy of the middle 80% of its filled states, over all its element's atoms, and its marks are the means around their 10% and 90% points. Its count includes its share of the bonds, so a formally empty shell has one too.", "Energies are from the Fermi level, and states are counted down to −12 eV, or −17 for B 2p. A shell may have gaps between its marks, so its centre is a mean and needn't be a level. Weight in a distant band can pull a mark far out, and the centre too.", "Densities of states are of both spins, and are converged to about 5%, except beside narrow peaks and in dips. Those at the Fermi level are averaged over about 0.1 eV, so beside a steep edge they take in its tail.", "The rest of the states lies in shells that aren't named, such as most elements' outer s, or in no orbital, as between the atoms. Most metals' empty p shells aren't projected on, so their neighbours' counts and shares take in part of that weight.", "These states are calculated without spin–orbit coupling, which would split Pt 5d."], "values": {"filled_shells": {"Rh 4d": {"electrons_per_atom": 8.2, "centre_eV": -2.89, "lower_mark_eV": -5.8, "upper_mark_eV": -0.5}, "Pt 5d": {"electrons_per_atom": 8.9, "centre_eV": -3.51, "lower_mark_eV": -5.9, "upper_mark_eV": -0.9}, "B 2p": {"electrons_per_atom": 2.3, "centre_eV": -5.04, "lower_mark_eV": -7.4, "upper_mark_eV": -1.9}}, "states_at_the_fermi_level_per_eV_per_atom": 0.99, "mean_states_per_eV_per_atom_in_ranges_from_the_fermi_level": {"−1.5 to 0 eV": 1.05, "−0.3 to 0 eV": 1.07, "0 to 0.3 eV": 0.76, "0 to 1.5 eV": 0.46}, "shares_at_the_fermi_level_percent": {"Rh 4d": 82, "Pt 5d": 11, "B 2p": 2, "the rest": 4}, "states_at_the_fermi_level_per_eV_per_atom_of_its_element": {"Rh 4d": 1.43, "Pt 5d": 0.78, "B 2p": 0.081}}, "structure": {"cell": {"a": 5.638, "b": 12.577, "c": 4.823}, "sites": [["Rh", "4b", 0.25, 0.0018, 0], ["Rh", "4b", 0.25, 0.6091, 0.0025], ["Rh", "8c", 0.015, 0.1885, -0.0008], ["Pt", "4b", 0.25, 0.1118, 0.5099], ["B", "4a", 0, 0, 0.3243], ["B", "4b", 0.25, 0.7501, 0.2519]], "relaxed_in": "r²SCAN", "starting_structure": "a calculated one from the Alexandria database"}, "ground_state": {"method": "r²SCAN", "program": "our DFT code", "energy_above_hull_meV_per_atom": 91, "magnetic_order": "none"}, "notes_on_the_results": {"notes": ["Within 1.5 eV of the Fermi level the density of states, per eV and atom and averaged over about 0.1 eV, is highest (1.16) at −0.60 eV. Within 1.5 eV of the Fermi level it is lowest (0.33) at the upper end of that range."]}, "run_times": {"this_property": ["Our DFT code, r²SCAN single point with density of states (14 atoms, 8×8×8 k-mesh, 15×15×15 k-mesh for the density of states): 77 s on 16 vCPUs (AMD EPYC)."]}}